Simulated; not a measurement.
{"formula": "Mg2Au6Zn", "space_group": "P4_2/mnm", "property": "plasma frequency and Fermi velocity", "method": {"name": "r²SCAN", "program": "The DFT code and BoltzTraP2 26.3.1", "known_error": "In our tests on 28 metals, its plasma frequencies missed the measured ones by 13% in the median and were mostly too high, most of all in the magnets Fe and FeSn, at 1.7 and 2.6 times the measured."}, "notes": ["BoltzTraP2 interpolated the bands from 3102 irreducible k-points. The sums over the Fermi surface are at 300 K, without spin–orbit coupling. The plasma frequency is Drude's, unscreened. All electrons are taken to have one mean free path λ, which isn't calculated. Correlations that make electrons heavier are left out."], "structure": {"cell": {"a": 8.486, "c": 4.225}, "sites": [["Mg", "4f", 0.3076, 0.3076, 0], ["Au", "4g", 0.3647, 0.6353, 0], ["Au", "8i", 0.0189, 0.674, 0], ["Zn", "2a", 0, 0, 0]], "relaxed_in": "r²SCAN", "starting_structure": "a calculated one from the Alexandria database"}, "values": {"plasma_frequency_eV": 6.03, "rms_fermi_velocity_1e5_m_per_s": 9.87, "resistivity_times_mean_free_path_1e-16_ohm_m2": 14.1, "lowest_plasma_frequency_eV": 5.52, "highest_plasma_frequency_eV": 6.94, "resistivity_times_mean_free_path_along_best_axis_1e-16_ohm_m2": 11.0, "resistivity_times_mean_free_path_along_worst_axis_1e-16_ohm_m2": 16.5}, "ground_state": {"method": "r²SCAN", "program": "dft", "energy_above_hull_meV_per_atom": 5, "magnetic_order": "none"}, "notes_on_the_results": {"notes": ["The plasma frequency is 5.52 eV in the ab plane and 6.94 along c, with a root mean square of 6.03. On their own k-mesh, these sums have 0.24 states per eV and atom at the Fermi level.", "The resistivity times λ is 16.5 × 10⁻¹⁶ Ω m² in the ab plane and 11.0 along c, with a harmonic mean of 14.1."]}, "run_times": {"this_property": ["r²SCAN single point with band energies, 17 runs (18 atoms, 160 k-points): from 13 s (bands at 36 k-points) to 73 s (bands at 320 k-points) on 16 vCPUs, summing to 11 min.", "BoltzTraP2, band interpolation and Boltzmann transport, 6 runs (18 atoms, 8 bands): from 6 s (36 irreducible k-points) to 81 s (3,102 irreducible k-points) on 4 vCPUs (AMD EPYC), summing to 2.3 min.", "Together these used 3.1 vCPU-hours."]}}